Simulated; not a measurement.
{"formula": "C12H11FeNO5S", "space_group": "P-1", "property": "Bader charges", "method": {"name": "r²SCAN+rVV10, with Bader's analysis of the density", "program": "our DFT code", "known_error": "In our tests on over 100 crystals, our DFT code's and VASP's mean charges of an element differed by 0.01 e in the median, and by about 0.3 e at most, in perchlorates, where our DFT code's match a calculation with all the electrons."}, "notes": ["Sites are numbered by element in the order of the structure's list, and are given only where an element's atoms differ by 0.05 e or more.", "A Bader charge is not an oxidation state: in a salt it's usually smaller, and in an alloy it also counts how the atoms share the space.", "Our own script averages the atoms' charges, and gives any maximum of the density on a bond between two like atoms of a non-metal or metalloid to those atoms.", "The remaining notes are on the crystal's structure and ground state.", "In a crystal of molecules, the gap in r²SCAN+rVV10 was typically 35 to 45% narrower than by G₀W₀ in our tests."], "structure": {"cell": {"a": 7.618, "b": 8.025, "c": 10.784, "alpha": 99.23, "beta": 104.4, "gamma": 93.67}, "sites": [["N", "2i", 0.0671, 0.2401, 0.3553], ["H", "2i", 0.0773, 0.6277, 0.9273], ["H", "2i", 0.1284, 0.6691, 0.3506], ["H", "2i", 0.1788, 0.227, 0.6737], ["H", "2i", 0.2509, 0.5749, 0.8021], ["H", "2i", 0.3054, 0.6264, 0.5687], ["H", "2i", 0.3118, 0.7971, 0.8318], ["H", "2i", 0.3751, 0.0539, 0.5188], ["H", "2i", 0.3657, 0.7734, 0.0694], ["H", "2i", 0.4581, 0.2634, 0.5236], ["H", "2i", 0.4514, 0.3523, 0.905], ["H", "2i", 0.484, 0.7556, 0.2302], ["Fe", "2i", 0.1668, 0.178, 0.206], ["C", "2i", 0.0784, 0.9647, 0.1798], ["C", "2i", 0.0729, 0.6964, 0.4339], ["C", "2i", 0.0988, 0.2476, 0.5803], ["C", "2i", 0.0989, 0.7074, 0.6603], ["C", "2i", 0.1674, 0.219, 0.4721], ["C", "2i", 0.1724, 0.672, 0.5548], ["C", "2i", 0.1965, 0.6973, 0.7973], ["C", "2i", 0.2645, 0.1306, 0.0754], ["C", "2i", 0.3047, 0.5322, 0.1188], ["C", "2i", 0.3486, 0.1626, 0.4695], ["C", "2i", 0.3683, 0.1199, 0.3295], ["C", "2i", 0.4323, 0.6878, 0.1304], ["O", "2i", 0.0409, 0.8208, 0.1672], ["O", "2i", 0.0749, 0.7219, 0.879], ["O", "2i", 0.1888, 0.4728, 0.0167], ["O", "2i", 0.3315, 0.0932, -0.0078], ["O", "2i", 0.5049, 0.0613, 0.312], ["S", "2i", 0.341, 0.4417, 0.2587]], "relaxed_in": "r²SCAN+rVV10", "starting_structure": "a measured one from the Crystallography Open Database"}, "values": {"mean_charges_e": {"N": -1.33, "H": 0.13, "Fe": 1.04, "C": 0.43, "O": -1.2, "S": -0.29}, "charges_of_unlike_sites_e": {"H1": 0.65, "H2": 0.1, "H3": 0.08, "H4": 0.07, "H5": 0.08, "H6": 0.09, "H7": 0.12, "H8": 0.06, "H9": 0.07, "H10": 0.06, "H11": 0.06, "C1": 0.99, "C2": -0.03, "C3": -0.01, "C4": 0.52, "C5": 0.5, "C6": 0.01, "C7": 0.49, "C8": 1.02, "C9": 0.85, "C10": -0.06, "C11": 0.87, "C12": -0.04}, "mean_basin_volumes_Å3": {"N": 11.5, "H": 5.9, "Fe": 8.3, "C": 9.3, "O": 16.8, "S": 27.7}}, "ground_state": {"method": "r²SCAN+rVV10", "program": "our DFT code", "energy_above_hull_meV_per_atom": 250, "magnetic_order": "none"}, "notes_on_the_results": {"notes": ["The remaining notes are on the crystal's structure and ground state.", "Its volume ends 5% smaller than in the measured structure from which it began. The calculation leaves out thermal and zero-point expansion."]}, "run_times": {"this_property": ["Our DFT code, r²SCAN+rVV10 single point with Bader charges (62 atoms, 72 k-points): 53 s on 16 vCPUs (Intel Xeon)."]}}